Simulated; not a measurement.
{"formula": "Na5Ti2Si2O9(PO4)", "space_group": "P-1", "property": "band gap", "method": {"name": "HSE06, without phonons or spin–orbit coupling, but for the values that name the coupling", "program": "dft"}, "notes": ["HSE06's band edges were sought on its k-mesh, at points where the ground state's bands lie at or near their edges, and where its own levels pointed to a narrower gap. So a place that symmetry doesn't fix is usually taken from those bands, and is only rough.", "Coordinates of k are in the reciprocal axes of the conventional cell."], "structure": {"cell": {"a": 5.393, "b": 7.086, "c": 14.453, "alpha": 99.94, "beta": 96.61, "gamma": 90.6}, "sites": [["Na", "2i", 0.1753, 0.4223, 0.2323], ["Na", "2i", 0.2431, 0.7414, 0.4166], ["Na", "2i", 0.2425, 0.1192, 1.0024], ["Na", "2i", 0.3229, 0.0316, 0.638], ["Na", "2i", 0.3261, 0.5401, 0.6032], ["Ti", "2i", 0.1729, 0.9299, 0.2216], ["Ti", "2i", 0.2229, 0.6176, 0.0105], ["Si", "2i", 0.3233, 0.7953, 0.8233], ["Si", "2i", 0.3529, 0.3585, 0.8019], ["P", "2i", 0.1778, 0.2263, 0.4311], ["O", "2i", 0.0524, 0.8721, 0.7919], ["O", "2i", 0.082, 0.4236, 0.0682], ["O", "2i", 0.0986, 0.2388, 0.7562], ["O", "2i", 0.1022, 0.7753, 0.5592], ["O", "2i", 0.1374, 0.829, 0.0911], ["O", "2i", 0.2345, 0.0343, 0.3647], ["O", "2i", 0.2511, 0.4014, 0.3888], ["O", "2i", 0.3197, 0.5703, 0.7687], ["O", "2i", 0.3313, 0.2304, 0.5279], ["O", "2i", 0.3606, 0.7999, 0.9358], ["O", "2i", 0.4121, 0.3937, 0.9173], ["O", "2i", 0.411, 0.7278, 0.2501], ["O", "2i", 0.4541, 0.0942, 0.2113]], "relaxed_in": "r²SCAN", "starting_structure": "a calculated one from the Materials Project"}, "values": {"band_gap_eV": 4.39, "gap_type": "indirect", "valence_top_at": "zone-boundary point k = (0.5, −0.5, 0)", "conduction_bottom_at": "near k = (0.16, 0.05, −0.04)", "least_direct_gap_eV": 4.43, "least_direct_gap_at": "near k = (0.42, −0.27, 0.22)", "band_gap_with_spin_orbit_eV": 4.39}, "ground_state": {"method": "r²SCAN", "program": "dft", "energy_above_hull_meV_per_atom": 0, "band_gap_eV": 3.06, "magnetic_order": "none"}, "notes_on_the_results": {"notes": ["Spin–orbit coupling doesn't change the gap in r²SCAN on this structure, and so is taken not to change HSE06's."], "on_the_method": {"known_error": "In our tests on 35 oxides of early transition metals to which it gave over 4 eV, HSE06's gap was always wider than the measured one, mostly an edge of absorption, by 1.0 eV on average."}}, "run_times": {"this_property": ["HSE06 single point with band energies (46 atoms, 12 k-points, bands at 8 k-points): 45 s on 16 vCPUs (AMD EPYC).", "r²SCAN+SOC single point with band energies (46 atoms, 24 k-points, with a search for the band edges over many further k-points): 38 s on 16 vCPUs (AMD EPYC).", "Together these used 22 vCPU-minutes.", "Of these, the runs added for a study of the band edges with spin–orbit coupling (methods run: r²SCAN+SOC) used 10 vCPU-minutes.", "A calculation may also rest on runs that weren't added for it."]}}